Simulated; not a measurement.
{"formula": "K2LiCrSe4", "space_group": "Fddd", "property": "orbital make-up of the electronic states", "method": {"name": "r²SCAN+rVV10, with Löwdin's projections of the states", "program": "our DFT code", "known_error": "In our tests on 61 crystals, our DFT code and VASP agreed within 0.05 eV on a centre and 1 point on a share nine times in ten, but another choice of orbitals often changes a share by 10 to 60% of itself, and typically moves a centre by 0.1 eV, or by 0.3 for an early metal's d and 0.7 for a metal's p."}, "notes": ["Our DFT code projects the states on free atoms' orbitals, made orthogonal by Löwdin's method, and our own script averages over energy, so counts and shares are approximate.", "A shell's centre is the mean energy of the middle 80% of its filled states, over all its element's atoms, and its marks are the means around their 10% and 90% points. Its count includes its share of the bonds, so a formally empty shell has one too.", "Energies are from the Fermi level, and states are counted down to −17 eV. A shell may have gaps between its marks, so its centre is a mean and needn't be a level. Weight in a distant band can pull a mark far out, and the centre too.", "Densities of states are of both spins, and are converged to about 5%, except beside narrow peaks and in dips. Those at the Fermi level are averaged over about 0.1 eV, so beside a steep edge they take in its tail.", "The empty d shell of K isn't projected on, though those of Ca, Sr and Ba are. So the other atoms' figures take in part of that weight, and can read up to about a fifth higher than they would beside one of those three.", "The rest of the states lies in shells that aren't named, such as most elements' outer s, or in no orbital, as between the atoms. Most metals' empty p shells aren't projected on, so their neighbours' counts and shares take in part of that weight.", "These states are calculated without spin–orbit coupling, which would split Se 4p.", "The remaining notes are on the crystal's structure and ground state.", "Without a U, r²SCAN+rVV10 can turn an insulating sulfide or selenide with moments into a metal, as r²SCAN did GaV₄S₈ in our tests, though most such metals had no gap in HSE06 either.", "r²SCAN+rVV10 can give a metal moments that are too large, or that the real one lacks, and can choose the wrong order."], "caution": "The crystal's structure or ground state is in some doubt; see the notes after the results.", "structure": {"origin_choice": 2, "cell": {"a": 5.997, "b": 12.708, "c": 22.832}, "sites": [["K", "16g", 0.125, 0.125, 0.4449], ["Li", "8a", 0.125, 0.125, 0.125], ["Cr", "8b", 0.125, 0.125, 0.625], ["Se", "32h", 0.0922, 0.2722, 0.9322]], "relaxed_in": "r²SCAN+rVV10", "starting_structure": "a calculated one, made by putting other elements into a structure from the Materials Project or the Crystallography Open Database and relaxing it with the learned potential PET-OMat"}, "values": {"filled_shells": {"K 3p": {"electrons_per_atom": 6.0, "centre_eV": -13.7, "lower_mark_eV": -13.8, "upper_mark_eV": -13.5}, "Cr 3d": {"electrons_per_atom": 5.0, "centre_eV": -2.65, "lower_mark_eV": -4.7, "upper_mark_eV": -1.0}, "Se 4p": {"electrons_per_atom": 4.7, "centre_eV": -2.23, "lower_mark_eV": -3.4, "upper_mark_eV": -0.8}}, "states_at_the_fermi_level_per_eV_per_atom": 0.28, "mean_states_per_eV_per_atom_in_ranges_from_the_fermi_level": {"−1.5 to 0 eV": 0.55, "−0.3 to 0 eV": 0.27, "0 to 0.3 eV": 0.26, "0 to 1.5 eV": 0.24}, "shares_at_the_fermi_level_percent": {"Se 4p": 53, "Cr 3d": 43, "the rest": 5}, "states_at_the_fermi_level_per_eV_per_atom_of_its_element": {"Cr 3d": 0.96, "Se 4p": 0.3}}, "ground_state": {"method": "r²SCAN+rVV10", "program": "our DFT code", "energy_above_hull_meV_per_atom": 115, "magnetic_order": "ferromagnetic", "kind_of_order_is_decided_in_this_method": false}, "notes_on_the_results": {"notes": ["Within 1.5 eV of the Fermi level the density of states, per eV and atom and averaged over about 0.1 eV, is highest (0.84) at −0.95 eV. It stays above half of that from −1.53 to −0.63 eV, which reaches beyond those 1.5 eV. Unaveraged, it is under 0.002, as in a gap or a very light band, from about +0.48 to +0.88 eV.", "The remaining notes are on the crystal's structure and ground state.", "The magnetic order is undecided, since the lowest states are too close to rank with confidence."]}, "run_times": {"this_property": ["Our DFT code, r²SCAN+rVV10 single point with density of states (16 atoms, 7×7×7 k-mesh, 13×13×13 k-mesh for the density of states, spin-polarised): 11 min on 16 vCPUs (Intel Xeon)."]}}